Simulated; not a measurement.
{"formula": "Cs3Ca2PuO6", "space_group": "C2/m", "property": "relaxed structure and formation energy", "method": {"name": "r²SCAN", "program": "dft", "known_error": "On compounds of Pa to Cm in our tests, with or without rVV10, it missed over 50 measured formation enthalpies by 0.07 to 0.08 eV per atom and 147 volumes by 2.2% on average."}, "notes": ["A learned potential took the relaxation's first steps, and DFT finished it. No distortion of lower symmetry was looked for, except any that an order of spins or orbitals brings, so the crystal may be unstable against one.", "The values with spin–orbit coupling rest on a further run, with no atom moved and the spins started along c. All the others leave it out. With Pa to Cm we haven't tested the coupling's effect on the formation energy against measurement, and it can differ much between functionals and between programs.", "The hull is built from a list of measured and predicted phases of these elements, in the same method. Most of those were relaxed by a learned potential and then loosely by DFT, which in a few left the potential's cell as it was.", "In our tests the cohesive energies of Th to Cm missed by up to 1 eV per atom.", "The density takes Pu's mass number as 244.", "A label such as Cs1 counts that element's sites, in the structure's order.", "The formation energy is relative to bcc Cs, fcc Ca, distorted δ-Pu (not its usual form, antiferromagnetic in r²SCAN, unlike the real metal) and O₂ molecules.", "Our list of phases has no other structure of this formula, so none was compared.", "A partly filled 5f shell has several states in r²SCAN, and a calculation can end in one that is up to 0.1 eV per atom above the lowest, with another gap and another ranking of the magnetic orders.", "The moments on plutonium are the spins alone, without the orbital moment, which opposes the spin and is usually as large or larger. The real moments on plutonium, and their order, may be quite different, or they may vanish.", "Plutonium has no stable isotope, so this crystal is radioactive.", "r²SCAN can choose the wrong magnetic order, or give one to a crystal that really has none."], "caution": "Some of these results are doubtful; see the notes after them.", "structure": {"cell": {"a": 6.156, "b": 10.66, "c": 7.103, "beta": 106.66}, "sites": [["Cs", "2a", 0, 0, 0], ["Cs", "4g", 0, 0.3305, 0], ["Ca", "4h", 0, 0.1665, 0.5], ["Pu", "2d", 0, 0.5, 0.5], ["O", "4i", 0.2546, 0, 0.6694], ["O", "8j", 0.2063, 0.3495, 0.6659]], "relaxed_in": "r²SCAN", "before_relaxation": {"source": "a calculated one from the Alexandria database", "space_group": "C2/m", "cell": {"a": 6.212, "b": 10.751, "c": 7.147, "beta": 106.68}, "sites": [["Cs", "2a", 0, 0, 0], ["Cs", "4g", 0, 0.3304, 0], ["Ca", "4h", 0, 0.1663, 0.5], ["Pu", "2d", 0, 0.5, 0.5], ["O", "4i", 0.2558, 0, 0.6701], ["O", "8j", 0.2055, 0.3503, 0.6657]]}}, "values": {"formation_energy_eV_per_atom": -2.536, "energy_above_hull_meV_per_atom": 29, "cohesive_energy_eV_per_atom": 4.74, "band_gap_eV": 0.97, "gap_is_direct": false, "least_direct_gap_eV": 1.08, "density_g_per_cm3": 6.09, "volume_Å3_per_atom": 18.61, "magnetic_order": "ferromagnetic", "kind_of_order_is_decided_in_this_method": false, "net_moment_μB_per_formula_unit": 3.0, "formation_energy_with_spin_orbit_eV_per_atom": -2.565, "band_gap_with_spin_orbit_eV": 0.96, "dimensions_of_bonding": 3, "is_polar": false, "nearest_neighbours_Å": {"Pu–O": 2.17, "Ca–O": 2.43, "Cs–O": 3.0}, "neighbours": {"Cs1": "6 O (4 at 3.00 and 2 at 3.18 Å)", "Cs2": "6 O (4 at 3.00 and 2 at 3.18 Å)", "Ca": "6 O (2 at 2.43 and 4 at 2.44 Å) [CaO₆ octahedron, angles 74 to 100°]", "Pu": "6 O (4 at 2.17 and 2 at 2.18 Å) [PuO₆ octahedron, angles 85 to 95°]", "O1": "1 Pu at 2.18 Å, 2 Ca at 2.44 Å and 3 Cs (2 at 3.00 and 1 at 3.18 Å)", "O2": "1 Pu at 2.17 Å, 2 Ca at 2.43 and 2.44 Å and 3 Cs (2 at 3.00 and 1 at 3.18 Å)"}, "shortest_distances_of_other_pairs_Å": {"Cs–Cs": 3.52, "Ca–Ca": 3.55, "Ca–Pu": 3.55, "Cs–Ca": 3.96, "Cs–Pu": 3.98}, "lowest_mixture_of_other_formulas": [{"formula": "CaO", "space_group": "Fm-3m", "share_of_atoms": 0.333, "formation_energy_eV_per_atom": -3.219, "structure_is_from": "the Materials Project"}, {"formula": "Cs2PuO3", "space_group": "Cmc2_1", "share_of_atoms": 0.333, "formation_energy_eV_per_atom": -2.426, "structure_is_by_analogy": true}, {"formula": "Cs5PuO6", "space_group": "C2/m", "share_of_atoms": 0.333, "formation_energy_eV_per_atom": -2.05, "structure_is_from": "Alexandria"}], "energy_above_that_mixture_meV_per_atom": 29}, "notes_on_the_results": {"notes": ["The lowest orders that were compared lie within 1 meV per magnetic atom of each other, so in this method the crystal would order only below about 10 K, if at all, unless other pairs of spins couple more strongly.", "Through its 6 O, Ca shares edges with 3 Ca and 3 Pu. Through its 6 O, Pu shares edges with 6 Ca. That count leaves out Cs.", "The magnetic order is undecided, since the lowest states are too close to rank with confidence.", "The gap depends on the order: in r²SCAN and on the same k-points, another state, with opposed spins and no net moment, has a gap that is 0.12 eV wider.", "The band gap is indirect, from the zone-boundary point k = (0.5, 0.5, −0.5) to Γ. Both edges of the gap belong to the majority spin. The least direct gap within one spin lies at a point near k = (0.1, 0, −0.35). r²SCAN puts the filled 5f levels of plutonium too high and the empty ones too low, so the real gap may be much wider than r²SCAN's, as it was by 1.5 to 2 eV in our tests of three dioxides. Here k is in the reciprocal axes of the conventional cell."]}, "run_times": {"relaxation_and_ground_state": ["The learned potential PET-OMat, first guess at the structure, which DFT may not use (12 atoms): 13 s on 4 vCPUs (AMD EPYC).", "r²SCAN single point, 7 runs (12 atoms): from 23 s (100 k-points, light settings) to 47 s (96 k-points, spin-polarised, light settings) on 4 vCPUs (Intel Xeon), summing to 4.9 min.", "r²SCAN single point, 15 runs (spin-polarised): from 18 s (12 atoms, 180 k-points) to 1.7 min (24 atoms, 96 k-points) on 16 vCPUs, summing to 12 min.", "r²SCAN relaxation (12 atoms, 100 k-points, spin-polarised, 7 steps): 1.8 min on 16 vCPUs (Intel Xeon).", "r²SCAN single point with band energies, 2 runs (12 atoms, 192 k-points, spin-polarised): 25 s (bands at 27 k-points) and 32 s (bands at 154 k-points) on 16 vCPUs (Intel Xeon).", "r²SCAN single point with band energies (12 atoms, 63 k-points, bands at 14 k-points, spin-polarised): 58 s on 4 vCPUs (Intel Xeon).", "r²SCAN+SOC single point with band energies (12 atoms, 63 k-points, bands at 14 k-points): 89 s on 16 vCPUs (Intel Xeon).", "Together these used 4.8 vCPU-hours."]}}